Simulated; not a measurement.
{"formula": "Ca4ZrTi3Si4O20", "space_group": "P-1", "property": "large polarons", "method": {"name": "r²SCAN, by Fröhlich's model and Feynman's solution of it, from the band masses, the Born charges and the vibrations at Γ", "program": "dft", "known_error": "In our tests on six simple semiconductors and halides, the electrons' coupling lay within 20% of the value that follows from measurements in five (listed by Devreese, arXiv:cond-mat/0004497) and was half of it in CuCl (whose measured phonon we took from memory), and holes, edges of d or f bands and compounds of Pb, Bi or Po weren't tested."}, "notes": ["Masses are in electron masses, at the polar phonons' energy from each band edge, and α is the Fröhlich coupling. The model leaves out short-range forces, which can trap a carrier whatever its α.", "The remaining notes are on the crystal's structure and ground state.", "In a wide-gap oxide of Ti, V, Nb, Ta, Mo or W, the gap in r²SCAN is typically 0 to 15% below the measured edge of absorption, by our tests."], "values": {"electron_frohlich_coupling": null, "electron_polaron_binding_meV": null, "electron_polaron_mass_m_e": null, "hole_frohlich_coupling": 6.35, "hole_polaron_binding_meV": null, "hole_polaron_mass_m_e": null, "mean_longitudinal_polar_phonon_meV": 78}, "structure": {"cell": {"a": 5.425, "b": 5.526, "c": 13.159, "alpha": 92.05, "beta": 92.8, "gamma": 106.16}, "sites": [["Ca", "2i", 0.0343, 0.6913, 0.372], ["Ca", "2i", 0.4828, 0.811, 0.1501], ["Zr", "1a", 0, 0, 0], ["Ti", "1h", 0.5, 0.5, 0.5], ["Ti", "2i", 0.2501, 0.2476, 0.2541], ["Si", "2i", 0.1946, 0.5588, 0.8676], ["Si", "2i", 0.3065, 0.9455, 0.62], ["O", "2i", 0.0901, 0.5037, 0.1937], ["O", "2i", 0.0954, 0.9541, 0.7047], ["O", "2i", 0.2185, 0.059, 0.1334], ["O", "2i", 0.2135, 0.3379, 0.9433], ["O", "2i", 0.2453, 0.6764, 0.5542], ["O", "2i", 0.2576, 0.8277, 0.932], ["O", "2i", 0.2901, 0.1719, 0.5461], ["O", "2i", 0.3023, 0.4417, 0.3771], ["O", "2i", 0.4003, 0.5462, 0.7816], ["O", "2i", 0.4125, 0.9919, 0.3172]], "relaxed_in": "r²SCAN", "starting_structure": "a calculated one from the Materials Project"}, "ground_state": {"method": "r²SCAN", "program": "dft", "energy_above_hull_meV_per_atom": 6, "magnetic_order": "none"}, "notes_on_the_results": {"notes": ["ε∞ is 3.91 and ε₀ is 27.1, and 1/ε∞ − 1/ε₀, as a mean over directions, is 0.213. The longitudinal polar modes that screen most lie between 44 and 125 meV.", "Electrons: the conductivity mass is 6.7, and α uses ⟨√m⟩² = 4.8. Summed over the polar modes, α is 6.39, and with a mean phonon of 78 meV the length √(ħ/2mω) is 3.2 Å. The polaron is bound by 565 meV, and its mass is 63. By direction and band, the masses run from about 2.5 to 11 or more, so one mass stands for them only roughly. The polaron's binding and mass are unsure, since so strongly coupled a carrier may well trap itself and hop, which a large polaron's model doesn't describe. Many carriers would lie further from the edge than the band was followed, so the conductivity mass and the polaron's mass are rough. None of these numbers for the electrons counts as a value, since in r²SCAN another valley, or a flat stretch of the band, lies within 0.05 eV of their edge, and the model leaves that out.", "Holes: the conductivity mass is 5.2, and α uses ⟨√m⟩² = 4.8. Summed over the polar modes, α is 6.35, and with a mean phonon of 78 meV the length √(ħ/2mω) is 3.2 Å. The polaron is bound by 561 meV, and its mass is 66. With the band's anisotropy, the coupling adds to the polaron's mass, to first order, as α = 7.73 would in a round band. By direction and band, the masses run from about 2.1 to 19 or more, so one mass stands for them only roughly. The polaron's binding and mass count as no value, since so strongly coupled a carrier may well trap itself and hop, which a large polaron's model doesn't describe.", "Each band within 0.12 eV of an edge is calculated out to 0.4 Å⁻¹ from it, and interpolated smoothly between the calculated directions. The conductivity mass is from the carriers' mean squared speed in those bands, by Boltzmann's weights. Their kT is set to two fifths of the phonons' energy, so that a parabolic band's current would be carried at that energy.", "For the coupling and the range of masses, a band is taken as a parabola in each direction, which understates α and the polaron's mass where it flattens further out. Where it doesn't reach the phonons' energy, the parabola is fitted where it comes nearest to that, and is rough. In the coupling, a split-off band counts by its Boltzmann factor at 300 K, or is left out if it's over 0.04 eV away and flat in some direction. A polaron's mass is the conductivity mass times the factor that Feynman's whole solution gives for the ellipsoid that best fits its band."]}, "run_times": {"this_property": ["r²SCAN DFPT Γ-point phonons, permittivity and Born charges with their ground state (32 atoms, 30 k-points, further k-points of its own for the field's response): 7 s on one H100 GPU.", "r²SCAN single point with band energies, 5 runs (32 atoms, 30 k-points): from 16 s (bands at 30 k-points) to 57 s (bands at 392 k-points) on 16 vCPUs (Intel Xeon), summing to 2.4 min.", "Together these used 38 vCPU-minutes and 7 s of an H100."]}}